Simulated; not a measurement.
{"formula": "Na5FeCl8", "space_group": "Cmmm", "property": "relaxed structure and formation energy", "method": {"name": "r²SCAN+U+rVV10 (U = 2.5 eV on Fe)", "program": "dft", "known_error": "On oxides and halides with a U in our tests, it missed measured formation enthalpies by 0.03 eV per atom and volumes by 2% on average. Its competing phases and elements may have used any of our builds. Put on one zero, their energies agreed within 0.13 meV per atom in nine of ten, but about one magnetic run in fifty ended in another state."}, "notes": ["A learned potential took the relaxation's first steps, and DFT finished it. No distortion of lower symmetry was looked for, except any that an order of spins or orbitals brings, so the crystal may be unstable against one.", "The hull is built from a list of measured and predicted phases of these elements, in the same method. Most of those were relaxed by a learned potential and then loosely by DFT, which in a few left the potential's cell as it was.", "The energies of the metals with a U, and of O₂, F₂ and Cl₂, each have a shift that is fitted to measured formation enthalpies.", "A label such as Na1 counts that element's sites, in the structure's order.", "The formation energy is relative to bcc Na, Fe's fitted energy and Cl₂'s fitted energy.", "Our list of phases has no other structure of this formula, so none was compared.", "Its gap is called direct or indirect in the zone of the magnetic cell, which is twice as large as the crystal's primitive cell and folds its bands.", "In our tests on five chlorides and bromides, the gap in r²SCAN with a U was up to 1.5 eV too narrow.", "r²SCAN+U+rVV10 can choose the wrong magnetic order, or give one to a crystal that really has none."], "values": {"formation_energy_eV_per_atom": -1.786, "energy_above_hull_meV_per_atom": 9, "band_gap_eV": 2.48, "gap_is_direct": true, "least_direct_gap_eV": 2.48, "density_g_per_cm3": 2.26, "volume_Å3_per_atom": 23.81, "magnetic_order": "antiferromagnetic", "kind_of_order_is_decided_in_this_method": true, "net_moment_μB_per_formula_unit": 0.0, "dimensions_of_bonding": 3, "is_polar": false, "nearest_neighbours_Å": {"Fe–Cl": 2.4, "Na–Cl": 2.71}, "neighbours": {"Na1": "6 Cl (2 at 2.73 and 4 at 2.80 Å) [NaCl₆ octahedron, angles 75 to 105°]", "Na2": "6 Cl (2 at 2.71, 2 at 2.77 and 2 at 2.82 Å) [NaCl₆ octahedron, angles 76 to 99°]", "Fe": "6 Cl (4 at 2.40 and 2 at 2.44 Å) [FeCl₆ octahedron]", "Cl1": "5 Na (4 at 2.71 and 1 at 2.73 Å)", "Cl2": "1 Fe at 2.44 Å and 4 Na at 2.82 Å", "Cl3": "1 Fe at 2.40 Å and 3 Na (2 at 2.77 and 1 at 2.80 Å)"}, "shortest_distances_of_other_pairs_Å": {"Na–Na": 3.79, "Na–Fe": 3.91}, "lowest_mixture_of_other_formulas": [{"formula": "NaCl", "space_group": "Fm-3m", "share_of_atoms": 0.714, "formation_energy_eV_per_atom": -2.091, "structure_is_from": "the Materials Project"}, {"formula": "FeCl3", "space_group": "R-3", "share_of_atoms": 0.286, "formation_energy_eV_per_atom": -1.054, "structure_is_from": "the Materials Project"}], "energy_above_that_mixture_meV_per_atom": 9}, "structure": {"cell": {"a": 7.765, "b": 10.97, "c": 7.827}, "sites": [["Na", "2a", 0, 0, 0], ["Na", "8m", 0.25, 0.25, 0.2424], ["Fe", "2d", 0, 0, 0.5], ["Cl", "4i", 0, 0.2488, 0], ["Cl", "4j", 0, 0.2223, 0.5], ["Cl", "8o", 0.2197, 0, 0.2845]], "relaxed_in": "r²SCAN+U+rVV10 (U = 2.5 eV on Fe)", "before_relaxation": {"source": "a calculated one, made by putting other elements into a structure from the Materials Project or the Crystallography Open Database and relaxing it with the learned potential PET-OMat", "space_group": "Cmmm", "cell": {"a": 7.934, "b": 11.13, "c": 7.964}, "sites": [["Na", "2a", 0, 0, 0], ["Na", "8m", 0.25, 0.25, 0.2442], ["Fe", "2d", 0, 0, 0.5], ["Cl", "4i", 0, 0.2498, 0], ["Cl", "4j", 0, 0.2077, 0.5], ["Cl", "8o", 0.2057, 0, 0.2963]]}}, "notes_on_the_results": {"notes": ["The lowest orders that were compared lie within 1 meV per magnetic atom of each other, so in this method the crystal would order only below about 10 K, if at all, unless other pairs of spins couple more strongly.", "Through its 6 Cl, Na1 shares edges with 8 Na and 2 Fe. Through its 6 Cl, Na2 shares edges with 6 Na and 2 Fe, and corners with 6 Na (Na–Cl–Na 163 to 179°). Through its 6 Cl, Fe shares edges with 10 Na.", "Occupations of the d shells' natural orbitals, out of 1 for each spin, with U = 2.5 eV on Fe: Fe, majority 1.00 × 5 and minority 0.35, 0.32, 0.08, 0.06 × 2."]}, "run_times": {"relaxation_and_ground_state": ["The learned potential PET-OMat, first guess at the structure, which DFT may not use (14 atoms): 10 s on 4 vCPUs (AMD EPYC).", "r²SCAN+U+rVV10 single point, 2 runs (14 atoms, spin-polarised): 9 s (32 k-points, light settings) and 17 s (36 k-points) on 4 vCPUs (Intel Xeon).", "r²SCAN+U+rVV10 single point, 7 runs (spin-polarised): from 9 s (28 atoms, 16 k-points, light settings) to 22 s (28 atoms, 64 k-points) on 16 vCPUs (Intel Xeon), summing to 1.7 min.", "r²SCAN+U+rVV10 relaxation (14 atoms, 36 k-points, spin-polarised, 6 steps): 12 s on 16 vCPUs (Intel Xeon).", "r²SCAN+U+rVV10 single point, 2 runs (14 atoms): 24 s (32 k-points, light settings) and 84 s (36 k-points, spin-polarised) on 4 vCPUs (Intel Xeon).", "r²SCAN+U+rVV10 single point with band energies, 3 runs (28 atoms, 64 k-points, spin-polarised): from 40 s (bands at 60 k-points) to 55 s (bands at 22 k-points) on 16 vCPUs, summing to 2.5 min.", "Together these used 80 vCPU-minutes."]}}